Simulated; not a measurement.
{"formula": "CeNi2Ge2", "space_group": "I4/mmm", "property": "plasma frequency and Fermi velocity", "method": {"name": "r²SCAN", "program": "The DFT code and BoltzTraP2 26.3.1", "known_error": "In our tests on 28 metals, its plasma frequencies missed the measured ones by 13% in the median and were mostly too high, most of all in the magnets Fe and FeSn, at 1.7 and 2.6 times the measured."}, "notes": ["BoltzTraP2 interpolated the bands from 765 irreducible k-points. The sums over the Fermi surface are at 300 K, without spin–orbit coupling. The plasma frequency is Drude's, unscreened. All electrons are taken to have one mean free path λ, which isn't calculated. Correlations that make electrons heavier are left out.", "These are the figures of the magnetic order that is given, and can change much with that order.", "Where Ce's 4f states lie at the Fermi level, their correlation can make the real velocity and plasma frequency far lower.", "The remaining notes are on the crystal's structure and ground state.", "A real form can lie above another if it is made at high pressure or temperature. DFT can also misrank two forms, as r²SCAN puts rutile above anatase, and hcp Co above bcc.", "r²SCAN leaves the 4f electron of trivalent Ce at the Fermi level, which can make an insulator a metal. A partly filled 4f shell has several states in r²SCAN, and a calculation can end in one that is up to 0.1 eV per atom above the lowest.", "r²SCAN can give a metal moments that are too large, or that the real one lacks, and can choose the wrong order."], "caution": "The crystal's structure or ground state is in some doubt; see the notes after the results.", "values": {"plasma_frequency_eV": 3.21, "rms_fermi_velocity_1e5_m_per_s": 2.49, "resistivity_times_mean_free_path_1e-16_ohm_m2": 14.0, "lowest_plasma_frequency_eV": 3.12, "highest_plasma_frequency_eV": 3.26, "resistivity_times_mean_free_path_along_best_axis_1e-16_ohm_m2": 13.5, "resistivity_times_mean_free_path_along_worst_axis_1e-16_ohm_m2": 15.0}, "structure": {"cell": {"a": 4.151, "c": 9.668}, "sites": [["Ce", "2a", 0, 0, 0], ["Ni", "4d", 0, 0.5, 0.25], ["Ge", "4e", 0, 0, 0.3668]], "relaxed_in": "r²SCAN", "starting_structure": "a calculated one from the Materials Project"}, "ground_state": {"method": "r²SCAN", "program": "dft", "energy_above_hull_meV_per_atom": 18, "magnetic_order": "antiferromagnetic"}, "notes_on_the_results": {"notes": ["The plasma frequency is 3.26 eV in the ab plane and 3.12 along c, with a root mean square of 3.21. On their own k-mesh, these sums have 1.06 states per eV and atom at the Fermi level.", "The resistivity times λ is 13.5 × 10⁻¹⁶ Ω m² in the ab plane and 15.0 along c, with a harmonic mean of 14.0.", "The remaining notes are on the crystal's structure and ground state.", "The crystal lies 18 meV per atom above another structure of this formula, one built by analogy with a form of CePt₂Ge₂, in space group P4/nmm."]}, "run_times": {"this_property": ["r²SCAN single point with band energies, 8 runs (10 atoms, 576 k-points, spin-polarised): from 28 s (bands at 126 k-points) to 55 s (bands at 383 k-points) on 16 vCPUs (AMD EPYC), summing to 5.7 min.", "BoltzTraP2, band interpolation and Boltzmann transport, 4 runs (10 atoms, 16 bands): from 7 s (126 irreducible k-points) to 9 s (765 irreducible k-points) on 4 vCPUs (AMD EPYC), summing to 32 s.", "Together these used 93 vCPU-minutes."]}}